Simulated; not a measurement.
{"formula": "Bi2ScInO6", "space_group": "R3", "property": "lattice thermal conductivity", "of": {"temperature_K": 300}, "method": {"name": "the phonons' Boltzmann equation with three-phonon, four-phonon and isotope scattering, and wave-like tunnelling between branches, on forces from r²SCAN", "program": "The DFT code, phono3py 4.13 and FourPhonon 1.3, with our own scripts for the force constants", "known_error": "In our test of r²SCAN near 300 K on 7 crystals with such strongly damped phonons, it was typically a factor of 1.4 from the measured value, and mostly too low."}, "notes": ["The crystal is taken as perfectly ordered, and any mixing of its elements on one kind of site, as in a solid solution, would usually lower the conductivity, and greatly if their masses differ widely.", "The conductivity is a mean over directions, for the perfect lattice as it is at 0 K, whether or not that survives to this temperature.", "The force constants were fitted to the forces in 142 randomly displaced supercells, with Born charges found by perturbation theory with r²SCAN.", "The strongest bonds set the cubic forces' share, which says little of a loosely held atom.", "The carriers' medians are weighted by the heat that each mode carries, and that of the free path needn't be the product of the other two. These medians follow whichever modes still carry the heat, so more scattering can raise them.", "Branches are counted from the lowest at each wavevector.", "The phonons' mesh has 729 wavevectors, and a listed mode's share of the heat is that of all its equivalent wavevectors together. The modes nearest Γ also stand for the longer waves that the mesh misses, so their shares, and those of the lowest frequencies, depend on the mesh.", "Tunnelling between branches is in the conductivity, and is left out of the shares of the heat and of the medians.", "An element's sites are numbered in the order in which the structure lists them.", "Wavevectors q are in the reciprocal axes of the conventional cell.", "The vibrations are calculated without spin–orbit coupling, which can shift them with such heavy atoms.", "The remaining notes are on the crystal's structure and ground state.", "With spin–orbit coupling a gap in r²SCAN is usually too narrow, so it needn't be nearer the real one than the gap without."], "caution": "Some of these results are doubtful; see the notes after them.", "structure": {"cell": {"a": 5.806, "c": 14.532}, "sites": [["Bi", "3a", 0, 0, 0], ["Bi", "3a", 0, 0, 0.4999], ["Sc", "3a", 0, 0, 0.2148], ["In", "3a", 0, 0, 0.7156], ["O", "9b", 0.0962, 0.3575, 0.2755], ["O", "9b", 0.0968, 0.7286, 0.777]], "relaxed_in": "r²SCAN", "starting_structure": "a calculated one from the Alexandria database"}, "values": {"conductivity_W_per_m_K": 3.2, "conductivity_by_axis_W_per_m_K": {"a": 3.2, "b": 3.2, "c": 3.2}, "isotopically_pure_conductivity_W_per_m_K": 3.2, "conductivity_in_100_nm_grains_W_per_m_K": 2.3, "conductivity_by_axis_within_one_100_nm_grain_W_per_m_K": {"a": 2.4, "b": 2.4, "c": 2.1}, "frequency_below_which_heat_is_carried_in_100_nm_grains_cm-1": {"50%": 48, "90%": 173}, "percent_of_heat_by_the_lowest_three_branches_in_100_nm_grains": 75, "lattice_thermal_diffusivity_mm2_per_s": 1.3, "isochoric_heat_capacity_MJ_per_m3_K": 2.43, "heat_carriers": {"median_free_path_nm": 46, "median_speed_km_per_s": 2.2, "median_lifetime_ps": 16, "percent_of_heat_capacity_that_carries_half_the_heat": 0.51}, "frequency_below_which_heat_is_carried_cm-1": {"50%": 41, "90%": 104}, "percent_of_heat_by_frequency_cm-1": {"0 to 25": 9, "25 to 50": 58, "50 to 75": 16, "75 to 100": 6, "100 to 125": 1, "125 to 150": 1, "150 to 175": 2, "175 to 200": 1, "200 to 225": 1, "over 225": 5}, "percent_of_heat_by_branch": {"1": 22, "2": 35, "3": 27, "4": 1, "5": 2, "6": 4, "7 to 30": 10}, "modes_that_carry_the_most_heat": [{"branch": 3, "at": "q = (1/9, 0, 0)", "equivalent_wavevectors": 6, "frequency_cm-1": 35, "speed_km_per_s": 4.7, "lifetime_ps": 22, "percent_of_heat": 7.0}, {"branch": 2, "at": "q = (0, 1/9, 1/3)", "equivalent_wavevectors": 6, "frequency_cm-1": 27, "speed_km_per_s": 2.5, "lifetime_ps": 64, "percent_of_heat": 5.4}, {"branch": 3, "at": "q = (0, 0, 1/3)", "equivalent_wavevectors": 2, "frequency_cm-1": 32, "speed_km_per_s": 3.9, "lifetime_ps": 57, "percent_of_heat": 5.2}, {"branch": 2, "at": "q = (1/9, 0, 1/3)", "equivalent_wavevectors": 6, "frequency_cm-1": 27, "speed_km_per_s": 2.4, "lifetime_ps": 63, "percent_of_heat": 5.2}, {"branch": 2, "at": "q = (1/9, 0, 0)", "equivalent_wavevectors": 6, "frequency_cm-1": 19, "speed_km_per_s": 2.4, "lifetime_ps": 48, "percent_of_heat": 4.2}, {"branch": 3, "at": "q = (0, 1/9, 1/3)", "equivalent_wavevectors": 6, "frequency_cm-1": 48, "speed_km_per_s": 4.2, "lifetime_ps": 16, "percent_of_heat": 3.7}, {"branch": 3, "at": "q = (1/9, 0, 1/3)", "equivalent_wavevectors": 6, "frequency_cm-1": 48, "speed_km_per_s": 4.1, "lifetime_ps": 15, "percent_of_heat": 3.6}, {"branch": 1, "at": "q = (0, 1/9, 1/3)", "equivalent_wavevectors": 6, "frequency_cm-1": 27, "speed_km_per_s": 2.4, "lifetime_ps": 42, "percent_of_heat": 3.3}], "heat_capacity_weighted_anharmonic_linewidth_percent_of_frequency": 4.5, "cubic_forces_at_classical_thermal_displacements_percent_of_harmonic": 16, "four_phonon_percent_of_heat_carrying_phonons_scattering": 14, "tunnelling_percent_of_conductivity": 15}, "ground_state": {"method": "r²SCAN", "program": "dft", "energy_above_hull_meV_per_atom": 31, "magnetic_order": "none"}, "notes_on_the_results": {"notes": ["The conductivity would be 14% higher without four-phonon scattering, and unchanged in the relaxation-time approximation.", "Our own correction for the longest sound waves, which phono3py's mesh samples poorly, gives 15% of the conductivity.", "The grains' walls are taken to scatter every phonon. The conductivity in grains includes 0.47 W/(m K) of tunnelling, which was calculated again with the walls' scattering added to the modes' widths. The values by axis within one grain include tunnelling.", "Tunnelling isn't calculated again for the mean values without four-phonon scattering and with one isotope of each element, but is held at 0.47 W/(m K).", "By the fitted force constants, the lowest optical mode at Γ is 78 cm⁻¹, moving the atoms mostly perpendicular to c, with 86% of its kinetic energy on Bi (47% on Bi2 and 39% on Bi1); and the lowest mode of the waves that double the cell, at q = (1/2, 0, 1/2), is 53 cm⁻¹, with 71% of its kinetic energy on Bi (52% on Bi1 and 18% on Bi2), 15% on O (11% on O2) and 11% on In. A mode can be low because its atoms are heavy, so these shares needn't show which atom is held most loosely.", "At 300 K its phonons are strongly damped. Heat then also shifts their frequencies, which is left out, and can change the value by a third or more.", "A separate calculation of its harmonic spectrum, by frozen waves, found no imaginary mode at its own wavevectors.", "The remaining notes are on the crystal's structure and ground state.", "Without spin–orbit coupling, a wide gap in r²SCAN of an oxide of Bi is typically within about 10% of the measured edge of absorption."]}, "run_times": {"this_property": ["Drawing of randomly displaced supercells: 1 s on 4 vCPUs (AMD EPYC).", "r²SCAN single point, 100 runs: from 11 s (30 atoms, 9 k-points) to 27 s (50 atoms, 6 k-points) on 4 vCPUs (AMD EPYC), summing to 32 min.", "r²SCAN single point, 46 runs (50 atoms): from 6 s (2×2×2 k-mesh) to 18 s (9 k-points) on 16 vCPUs (AMD EPYC), summing to 7.6 min.", "r²SCAN DFPT permittivity and Born charges with their ground state (10 atoms, 4×4×4 k-mesh, further k-points of its own for the field's response): 11 s on 16 vCPUs (AMD EPYC).", "phono3py and FourPhonon, phonon Boltzmann transport with three-phonon scattering and randomly sampled four-phonon processes, after a fit of force constants to given forces (10 atoms, 729 three-phonon q-points): 3.6 min on 16 vCPUs (AMD EPYC).", "Together these used 5.2 vCPU-hours."]}}